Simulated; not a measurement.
{"series": "Core levels after adsorption of the monoaminosilanes on bare α-Al₂O₃(0001)", "what_changes": "the amino group", "about": "These values are gathered from the members' own records, and the series may have further members that aren't given here. A pair of members is compared in the methods that have both. The methods disagree on it if two put it in opposite orders, each by more than any stated margin, and it's otherwise too close to tell if one is within that margin. Signs are counted likewise. A percentage is null where the mean size is within the margin. Agreement between methods doesn't show that they're right.", "quantities": [{"quantity": "Si 2p3/2 binding energy from the clean face's vacuum level, in eV", "methods_and_checks": ["Plane-wave PAW DFT in VASP 6.6.1, as the difference of total energies with and without a core hole, corrected on a surface for the hole's periodic images. Each functional takes the same structure, which r²SCAN+rVV10 in our DFT code relaxed, mostly from a learned potential's proposal. Each element's binding energies are tied to one measured line, so the functionals' agreement on their size shows little, and it's their changes between members that test them. The runs have a frozen core, and on our test molecules r²SCAN's 2p shifts of Al, Si, P and S were on average 6 to 7% larger than all-electron PySCF's, by up to 0.6 eV, and some metals' were off by as large a share or more. A small shift whose initial- and final-state parts nearly cancel can be off by a larger one. A member with unlike atoms of an element gives the sort that its note names. Unless the quantity names an element, that atom can be of another element from one member to the next, as the one that binds comes first. Outside metals each face has its own zero, its vacuum level, so a change of binding energy between faces includes that of their potentials, and spectra wouldn't show it as it stands. Members can differ in their site and coverage, and their own records have the known errors."], "members": [{"member": "SiH3(NiPr2)", "note": "2p3/2 of Si in SiH3(NiPr2), bonded to 3 H and N; its sort is unchecked against measurements", "r²SCAN": 106.39, "HSE06": 106.43, "PBEsol": 106.32}, {"member": "SiH3(NSi2H6)", "note": "2p3/2 of Si in SiH3(NSi2H6), bonded to 3 H and N, and to O of the surface; its sort is unchecked against measurements", "r²SCAN": 107.01, "HSE06": 107.06, "PBEsol": 106.87}], "agreement": {"margin": 0.1, "all methods": {"on_each_member's_sign": {"agree": 2, "disagree": 0}, "on_each_pair's_order": {"agree": 1, "disagree": 0}}, "HSE06 against r²SCAN": {"on_each_member's_sign": {"agree": 2, "disagree": 0}, "on_each_pair's_order": {"agree": 1, "disagree": 0}, "mean_difference": 0.045, "mean_absolute_difference_as_percent_of_the_mean_size": 0.0, "mean_absolute_difference_in_changes_between_members_as_percent_of_their_mean_size": 1.6}, "PBEsol against r²SCAN": {"on_each_member's_sign": {"agree": 2, "disagree": 0}, "on_each_pair's_order": {"agree": 1, "disagree": 0}, "mean_difference": -0.105, "mean_absolute_difference_as_percent_of_the_mean_size": 0.1, "mean_absolute_difference_in_changes_between_members_as_percent_of_their_mean_size": 11.3}}}, {"quantity": "shift of the named atom's line from the free molecule's, in eV", "methods_and_checks": ["Plane-wave PAW DFT in VASP 6.6.1, as the difference of total energies with and without a core hole, corrected on a surface for the hole's periodic images. Each functional takes the same structure, which r²SCAN+rVV10 in our DFT code relaxed, mostly from a learned potential's proposal. Each element's binding energies are tied to one measured line, so the functionals' agreement on their size shows little, and it's their changes between members that test them. The runs have a frozen core, and on our test molecules r²SCAN's 2p shifts of Al, Si, P and S were on average 6 to 7% larger than all-electron PySCF's, by up to 0.6 eV, and some metals' were off by as large a share or more. A small shift whose initial- and final-state parts nearly cancel can be off by a larger one. A member with unlike atoms of an element gives the sort that its note names. Unless the quantity names an element, that atom can be of another element from one member to the next, as the one that binds comes first. Outside metals each face has its own zero, its vacuum level, so a change of binding energy between faces includes that of their potentials, and spectra wouldn't show it as it stands. Members can differ in their site and coverage, and their own records have the known errors."], "members": [{"member": "SiH3(NiPr2)", "note": "2p3/2 of Si in SiH3(NiPr2), bonded to 3 H and N; counted from free SiH3(NiPr2)'s Si bonded to 3 H and N; its sort is unchecked against measurements", "r²SCAN": -0.02, "HSE06": -0.01, "PBEsol": -0.07}, {"member": "SiH3(NSi2H6)", "note": "2p3/2 of Si in SiH3(NSi2H6), bonded to 3 H and N, and to O of the surface; counted from free SiH3(NSi2H6)'s Si bonded to 3 H and N; its sort is unchecked against measurements", "r²SCAN": -0.15, "HSE06": -0.09, "PBEsol": -0.24}], "agreement": {"margin": 0.1, "all methods": {"on_each_member's_sign": {"agree": 0, "disagree": 0, "too_close_to_tell": 2}, "on_each_pair's_order": {"agree": 0, "disagree": 0, "too_close_to_tell": 1}}, "HSE06 against r²SCAN": {"on_each_member's_sign": {"agree": 0, "disagree": 0, "too_close_to_tell": 2}, "on_each_pair's_order": {"agree": 0, "disagree": 0, "too_close_to_tell": 1}, "mean_difference": 0.035, "mean_absolute_difference_as_percent_of_the_mean_size": null, "mean_absolute_difference_in_changes_between_members_as_percent_of_their_mean_size": 38.5}, "PBEsol against r²SCAN": {"on_each_member's_sign": {"agree": 1, "disagree": 0, "too_close_to_tell": 1}, "on_each_pair's_order": {"agree": 1, "disagree": 0}, "mean_difference": -0.07, "mean_absolute_difference_as_percent_of_the_mean_size": null, "mean_absolute_difference_in_changes_between_members_as_percent_of_their_mean_size": 30.8}}}, {"quantity": "N 1s binding energy from the clean face's vacuum level, in eV", "methods_and_checks": ["Plane-wave PAW DFT in VASP 6.6.1, as the difference of total energies with and without a core hole, corrected on a surface for the hole's periodic images. Each functional takes the same structure, which r²SCAN+rVV10 in our DFT code relaxed, mostly from a learned potential's proposal. Each element's binding energies are tied to one measured line, so the functionals' agreement on their size shows little, and it's their changes between members that test them. The runs have a frozen core, and on our test molecules r²SCAN's 2p shifts of Al, Si, P and S were on average 6 to 7% larger than all-electron PySCF's, by up to 0.6 eV, and some metals' were off by as large a share or more. A small shift whose initial- and final-state parts nearly cancel can be off by a larger one. A member with unlike atoms of an element gives the sort that its note names. Unless the quantity names an element, that atom can be of another element from one member to the next, as the one that binds comes first. Outside metals each face has its own zero, its vacuum level, so a change of binding energy between faces includes that of their potentials, and spectra wouldn't show it as it stands. Members can differ in their site and coverage, and their own records have the known errors."], "members": [{"member": "SiH3(NiPr2)", "note": "1s of N in SiH3(NiPr2), bonded to 2 C and Si, and to Al of the surface; its sort is unchecked against measurements", "r²SCAN": 404.59, "HSE06": 404.68, "PBEsol": 404.72}, {"member": "SiH3(NSi2H6)", "note": "1s of N in SiH3(NSi2H6), bonded to 3 Si, and to Al of the surface; its sort is unchecked against measurements", "r²SCAN": 403.13, "HSE06": 403.17, "PBEsol": 403.25}], "agreement": {"margin": 0.1, "all methods": {"on_each_member's_sign": {"agree": 2, "disagree": 0}, "on_each_pair's_order": {"agree": 1, "disagree": 0}}, "HSE06 against r²SCAN": {"on_each_member's_sign": {"agree": 2, "disagree": 0}, "on_each_pair's_order": {"agree": 1, "disagree": 0}, "mean_difference": 0.065, "mean_absolute_difference_as_percent_of_the_mean_size": 0.0, "mean_absolute_difference_in_changes_between_members_as_percent_of_their_mean_size": 3.4}, "PBEsol against r²SCAN": {"on_each_member's_sign": {"agree": 2, "disagree": 0}, "on_each_pair's_order": {"agree": 1, "disagree": 0}, "mean_difference": 0.125, "mean_absolute_difference_as_percent_of_the_mean_size": 0.0, "mean_absolute_difference_in_changes_between_members_as_percent_of_their_mean_size": 0.7}}}, {"quantity": "shift from the substrate's own line, of a surface atom that the species has changed, in eV", "methods_and_checks": ["Plane-wave PAW DFT in VASP 6.6.1, as the difference of total energies with and without a core hole, corrected on a surface for the hole's periodic images. Each functional takes the same structure, which r²SCAN+rVV10 in our DFT code relaxed, mostly from a learned potential's proposal. Each element's binding energies are tied to one measured line, so the functionals' agreement on their size shows little, and it's their changes between members that test them. The runs have a frozen core, and on our test molecules r²SCAN's 2p shifts of Al, Si, P and S were on average 6 to 7% larger than all-electron PySCF's, by up to 0.6 eV, and some metals' were off by as large a share or more. A small shift whose initial- and final-state parts nearly cancel can be off by a larger one. A member with unlike atoms of an element gives the sort that its note names. Unless the quantity names an element, that atom can be of another element from one member to the next, as the one that binds comes first. Outside metals each face has its own zero, its vacuum level, so a change of binding energy between faces includes that of their potentials, and spectra wouldn't show it as it stands. Members can differ in their site and coverage, and their own records have the known errors."], "members": [{"member": "SiH3(NiPr2)", "note": "2p3/2 of surface Al bonded to 3 O, and to N of the species; its sort is unchecked against measurements", "r²SCAN": -0.44, "HSE06": -0.39, "PBEsol": -0.34}, {"member": "SiH3(NSi2H6)", "note": "1s of surface O bonded to 2 Al, and to Si of the species; its sort is unchecked against measurements", "r²SCAN": 1.75, "HSE06": 1.76, "PBEsol": 1.67}], "agreement": {"margin": 0.1, "all methods": {"on_each_member's_sign": {"agree": 2, "disagree": 0}, "on_each_pair's_order": {"agree": 1, "disagree": 0}}, "HSE06 against r²SCAN": {"on_each_member's_sign": {"agree": 2, "disagree": 0}, "on_each_pair's_order": {"agree": 1, "disagree": 0}, "mean_difference": 0.03, "mean_absolute_difference_as_percent_of_the_mean_size": 2.7, "mean_absolute_difference_in_changes_between_members_as_percent_of_their_mean_size": 1.8}, "PBEsol against r²SCAN": {"on_each_member's_sign": {"agree": 2, "disagree": 0}, "on_each_pair's_order": {"agree": 1, "disagree": 0}, "mean_difference": 0.01, "mean_absolute_difference_as_percent_of_the_mean_size": 8.2, "mean_absolute_difference_in_changes_between_members_as_percent_of_their_mean_size": 8.2}}}]}